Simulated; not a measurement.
{"material": "Ruddlesden–Popper Sr₃Ti₂O₇, as a (001) film clamped to the lattice of SrRuO₃", "wanted": "its permittivity, soft modes and gap, as a capacitor's dielectric", "series": ["Ruddlesden–Popper Srₙ₊₁TiₙO₃ₙ₊₁, as a (001) film clamped to the lattice of SrRuO₃: n changes", "Ruddlesden–Popper Sr₃Ti₂O₇, as a (001) film clamped to the lattice of an electrode: the electrode changes"], "method": "Plane-wave PAW DFT in VASP 6.6.1 (a patched build, r10), at 0 K and without spin, in a neutral periodic cell, Sr₆Ti₄O₁₄. It has a cutoff of 600 eV, mostly the GW potentials, a correction for Pulay stress, and 16 k-points, moved a quarter of a step off Γ. The learned potential PET-MAD searched for distortions from 33 shaken starts, and PBEsol relaxed its lowest minimum. Each functional relaxed the atoms and the lattice itself, and went on downhill wherever a vibration at Γ was unstable, alone or with a strain, whose stiffness was taken from the learned potential. So only distortions with this cell's period were tried. The film is a bulk cell with no surfaces, which can stretch and shear out of its plane. Its strain is counted from the stress-free cell's lattice in the same functional, made tetragonal at its own volume, and is positive in tension. The electrode gives only its lattice, which is relaxed in that functional without spin. The misfit is between the two crystals' lattices, each averaged to its ideal phase's symmetry. Force constants are by central differences: along all 69 directions in PBEsol, and along the soft and polar ones (17 in r²SCAN+rVV10 and 18 in the LDA) in the others, with PBEsol's between the rest. Optical permittivities and Born charges are by perturbation theory, which VASP doesn't have for meta-GGAs. So each permittivity that is labelled r²SCAN+rVV10 has that functional's structure and forces, but PBEsol's optical part and Born charges on that structure. For fields of 1 MV/cm, the atoms are relaxed at fixed strain under the field's forces on their zero-field Born charges, with the symmetry that the field leaves. Gaps are on a finer mesh through Γ. A hybrid's is for the r²SCAN+rVV10 structure, as PBEsol's gap there plus the hybrid's change from it on a coarse mesh. The dielectric-dependent hybrid is PBE0 with its share of exact exchange set to 1 over PBEsol's mean optical permittivity there.", "definitions": "Permittivities are relative and at fixed strain, for one domain with classical ions at 0 K, and have no part from moving walls, hopping defects or carriers. a, b and c are the conventional axes of the ideal Ruddlesden–Popper structure, as this cell deforms them. Where it shears them, values along a, b and c are along the three perpendicular directions that lie nearest to them. A mean is a third of the trace. A numerical range is for every force constant being 0.1 eV/Å² stiffer or softer, and a permittivity is given as over a value where a direction that carries a dipole is too flat to resolve. The permittivity between two fields is the change in electric displacement over the change in field, each applied to the relaxed cell. An axis's soft mode is the lowest transverse vibration that gives at least a tenth of the ions' permittivity along it, or else the one that gives most. Where several give about a tenth, a slight change in the forces can change which that is. Even with no strain, a film's plane can split equal vibrations, and so their share. A negative frequency is an imaginary one. A polar distortion is one that allows a polarisation which the ions on their ideal sites wouldn't, and may be only a dopant's off-centring. Shifts are from the nearest ideal sites, less the anions' mean shift. Their polarisation has no part from the electrons, and includes that of the atoms that move around a dopant or vacancy, which isn't ferroelectricity. Space groups hold within 0.012 Å, and coordinations are Hoppe's effective ones. A cell's framework is the bonds of the cations on Ti's sites, up to 1.3 times each one's mean length. The cell counts as its phase while it keeps most of the ideal framework's bonds, gains few others, and keeps roughly its shape, so it may be tilted, distorted, or rebuilt around a dopant.", "known_errors": ["Against measurements, where the first method is judged by marks that were set beforehand. In these checks alone, a cell with any polar distortion counts as having a 1/ε of 0, since none of the measured crystals is ferroelectric.", "1/ε of titanates and KTaO₃ at room temperature, in r²SCAN+rVV10, PBEsol and the LDA: 5 values are off by a mean 46%, 61% and 32%, or with signs −43%, −61% and −12% (mark 20%). That misses. Scored again afterwards, with each polar cell's own permittivity: 5 values are off by a mean 36%, 42% and 32%, or with signs −33%, −41% and −12%.", "1/ε of rutile, titanates and BaZrO₃ under 50 K, in r²SCAN+rVV10, PBEsol and the LDA: 6 values are off by a mean 32%, 49% and 31%, or with signs −27%, −49% and −2.7% (mark 20%). That misses.", "1/ε between undoped oxides or their axes, in r²SCAN+rVV10, PBEsol and the LDA: 20 changes are off by 23%, 24% and 26% of their mean size (mark 50%); the sign is right in 20, 20 and 20 of 20 (mark 80%). That passes. Scored again afterwards, with each polar cell's own permittivity: 20 changes are off by 24%, 26% and 26% of their mean size; the sign is right in 20, 19 and 20 of 20.", "Whether a crystal, alloy or strained film is ferroelectric when cold, in r²SCAN+rVV10, PBEsol and the LDA: it's right in 17, 15 and 17 of 19 (mark 80%). That passes.", "Anatase's soft mode under strain, with no measurement on strained rutile, in r²SCAN+rVV10, PBEsol and the LDA: 3 changes are off by 113%, 121% and 62% of their mean size (mark 50%); the sign is right in 3, 3 and 3 of 3 (mark 100%). That misses.", "SrTiO₃'s permittivity between ±1 MV/cm at room temperature, from a fit that is probably extrapolated, and which of two directions in rutile a field lowers more, in r²SCAN+rVV10, PBEsol and the LDA: 1 value is off by 39%, 54% and 17%, or with signs 39%, 54% and 17% (mark 30%); the sign is right in 1, 1 and 1 of 1 (mark 100%). That misses.", "Undoped oxides' soft modes at room temperature, in r²SCAN+rVV10, PBEsol and the LDA: 11 values are off by a mean 17%, 27% and 15%, or with signs −14%, −27% and −9% (mark 15%). That misses.", "Lattice constants from rutile to RuO₂, IrO₂ and SnO₂, in r²SCAN+rVV10, PBEsol and the LDA: 6 changes are off by 10%, 17% and 16% of their mean size (mark 20%); the sign is right in 6, 6 and 6 of 6 (mark 100%). That passes.", "Undoped oxides' lattice constants at room temperature, in r²SCAN+rVV10, PBEsol and the LDA: 12 values are off by a mean 0.2%, 0.3% and 1.2%, or with signs −0.2%, −0.3% and −1.2% (mark 0.5%). That passes.", "Undoped oxides' optical permittivity, which for the first method is PBEsol's on its structure, in r²SCAN+rVV10, PBEsol and the LDA: 7 values are off by a mean 15%, 16% and 15%, or with signs 15%, 16% and 15% (mark 10%). That misses.", "Undoped oxides' gaps, mostly optical ones, in HSE06, the dielectric-dependent hybrid, r²SCAN+rVV10, PBEsol and the LDA: 18 values are off by a mean 8%, 6%, 29%, 42% and 40%, or with signs −2.6%, 3.0%, −29%, −42% and −40% (mark 10%); 11 changes are off by 38%, 20%, 38%, 48% and 43% of their mean size (mark 50%); the sign is right in 10, 11, 10, 9 and 10 of 11 (mark 80%). That passes.", "A ferroelectric cell's permittivity is that of one frozen domain. So a dopant or strain that makes it more polar can lower it here, and yet raise it at room temperature, by bringing the Curie point nearer. No such permittivity has a check against measurements.", "A finer k-mesh moved a soft mode's force constant by up to 0.1 eV/Å² in rutile, anatase and SrTiO₃, which is about 3% of a permittivity of 100, and 30% of one of 1,000. Equivalent axes can differ by as much. Four cases were repeated whole on finer meshes, which moved their gaps by under 1%.", "In the first 63 repeats in Quantum ESPRESSO, with other potentials, PBEsol's 1/ε differed by a median 3%. Soft crystals differed more: KTaO₃'s permittivity was about 330 here and 2,500 there, and BaO's 109 and 75.", "The learned potential slightly favours polar forms. Of the first 135 cells that were searched again from another seed, two ended lower, by 1 and 4 meV per formula unit. "], "static_permittivity_normal_to_the_film": {"r²SCAN+rVV10": 26.8, "PBEsol": 28.5, "LDA": 26.1}, "static_permittivity_along_a_b_c": {"r²SCAN+rVV10": [229, 229, 26.8], "PBEsol": [315, 315, 28.5], "LDA": [160, 160, 26.1]}, "mean_static_permittivity": {"r²SCAN+rVV10": 162, "PBEsol": 220, "LDA": 116}, "optical_permittivity_along_a_b_c": {"PBEsol on the r²SCAN+rVV10 structure": [5.53, 5.53, 5.27], "PBEsol": [5.52, 5.52, 5.27], "LDA": [5.54, 5.54, 5.29]}, "normal to the film": {"static_permittivity's_numerical_range": {"r²SCAN+rVV10": [26.6, 27.1], "PBEsol": [28.2, 28.9], "LDA": [25.9, 26.4]}, "permittivity_between_fields_of_±1_MV_per_cm": {"r²SCAN+rVV10": 26.8, "PBEsol": 28.6, "LDA": 26.2}, "polarisation_gained_in_each_field_uC_per_cm2": {"r²SCAN+rVV10": [2.29, 2.29], "PBEsol": [2.44, 2.44], "LDA": [2.23, 2.23]}, "energy_stored_in_each_field_J_per_cm3": {"r²SCAN+rVV10": [1.14, 1.14], "PBEsol": [1.22, 1.22], "LDA": [1.12, 1.12]}}, "soft_mode_along_a_b_c_per_cm": {"r²SCAN+rVV10": [87, 87, 199], "PBEsol": [72, 72, 191], "LDA": [92, 92, 201]}, "its_share_of_the_ions'_permittivity": {"r²SCAN+rVV10": [0.79, 0.79, 0.3], "PBEsol": [0.86, 0.86, 0.33], "LDA": [0.46, 0.46, 0.31]}, "the_cell's_lowest_and_highest_optical_vibration_per_cm": {"PBEsol": [43, 806]}, "gap_eV": {"r²SCAN+rVV10": 2.32, "PBEsol": 1.9, "LDA": 1.89, "HSE06": 3.44, "dielectric-dependent hybrid": 3.57}, "dielectric-dependent_hybrid's_share_of_exact_exchange": 0.184, "space_group": {"r²SCAN+rVV10": "I4/mmm", "PBEsol": "I4/mmm", "LDA": "I4/mmm"}, "a_b_c_A": {"r²SCAN+rVV10": [3.91, 3.91, 20.228], "PBEsol": [3.9, 3.9, 20.175], "LDA": [3.864, 3.864, 19.982]}, "angles_deg": {"r²SCAN+rVV10": [90.0, 90.0, 90.0], "PBEsol": [90.0, 90.0, 90.0], "LDA": [90.0, 90.0, 90.0]}, "volume_per_formula_unit_A3": {"r²SCAN+rVV10": 154.6, "PBEsol": 153.44, "LDA": 149.19}, "mean_polar_shift_of_Ti_along_a_b_c_A": {"r²SCAN+rVV10": [0.0, 0.0, 0.0], "PBEsol": [0.0, 0.0, 0.0], "LDA": [0.0, 0.0, 0.0]}, "mean_angle_at_the_anions_that_join_octahedra_deg": {"r²SCAN+rVV10": 178.6, "PBEsol": 178.5, "LDA": 178.4}, "as_a_film": {"normal_along_a_b_c": [0.0, 0.0, 1.0], "electrode's_a_A": {"r²SCAN+rVV10": [3.91], "PBEsol": [3.9], "LDA": [3.864]}, "strain_of_a_that_sets_the_plane_percent": {"r²SCAN+rVV10": [0.49], "PBEsol": [0.35], "LDA": [0.38]}, "mean_stress_in_the_plane_GPa": {"r²SCAN+rVV10": 1.5, "PBEsol": 1.1, "LDA": 1.3}, "energy_over_the_stress-free_cell_meV_per_formula_unit": {"r²SCAN+rVV10": 7.4, "PBEsol": 3.7, "LDA": 4.5}}, "what_explains_them_in_r²SCAN+rVV10": {"by_element": {"Sr": {"mean_bond_A": 2.693, "shortest_bond_A": 2.469, "coordination": 9.7, "largest_shift_A": 0.01, "mean_PBEsol_born_charge_along_a_b_c_e": [2.44, 2.44, 2.69]}, "Ti": {"mean_bond_A": 1.956, "shortest_bond_A": 1.946, "coordination": 6.0, "largest_shift_A": 0.04, "mean_PBEsol_born_charge_along_a_b_c_e": [7.03, 7.03, 5.89]}, "O": {"largest_shift_A": 0.05, "mean_PBEsol_born_charge_along_a_b_c_e": [-3.05, -3.05, -2.84]}}, "framework's_bonds": {"ideal": 24, "lost": 0, "new": 0}, "valence_edge": {"over_the_mean_potential_at_the_oxygen_cores_eV": 122.03, "elements'_shares": {"O": 0.98}}, "conduction_edge": {"over_the_mean_potential_at_the_oxygen_cores_eV": 124.35, "elements'_shares": {"Ti": 0.94}}}, "changes": {"from": "Ruddlesden–Popper Sr₃Ti₂O₇, as a (001) film at 0% biaxial strain", "1000 over the static permittivity normal to the film": {"r²SCAN+rVV10": 1.5, "PBEsol": 1.1, "LDA": 1.1, "methods_agree_on_the_sign": "yes"}, "1000 over the mean static permittivity": {"r²SCAN+rVV10": -3.7, "PBEsol": -2.7, "LDA": -2.5, "methods_agree_on_the_sign": "yes"}, "the permittivity between fields of ±1 MV/cm normal to the film": {"r²SCAN+rVV10": -1.1, "PBEsol": -0.9, "LDA": -0.8, "methods_agree_on_the_sign": "too close to tell"}, "the gap, in eV": {"r²SCAN+rVV10": -0.03, "PBEsol": -0.02, "LDA": -0.02, "HSE06": -0.03, "dielectric-dependent hybrid": -0.04, "methods_agree_on_the_sign": "too close to tell"}}, "r²SCAN+rVV10_structure": {"cell_A": [[3.91, 3.91, 0.0], [3.91, -3.91, 0.0], [-1.955, -1.955, -10.114]], "fractional_positions": {"Sr": "0.1842 0.5000 0.3683; 0.0000 0.5000 0.0000; 0.6842 0.0000 0.3683; 0.3158 0.0000 0.6317; 0.5000 0.0000 0.0000; 0.8158 0.5000 0.6317", "Ti": "0.4024 0.5000 0.8048; 0.0976 0.0000 0.1952; 0.9024 0.0000 0.8048; 0.5976 0.5000 0.1952", "O": "0.1539 0.2500 0.8078; 0.1539 0.7500 0.8078; 0.3062 0.5000 0.6124; 0.3461 0.2500 0.1922; 0.6539 0.2500 0.8078; 0.1938 0.0000 0.3876; 0.8062 0.0000 0.6124; 0.0000 0.0000 0.0000; 0.3461 0.7500 0.1922; 0.6539 0.7500 0.8078; 0.8461 0.7500 0.1922; 0.8461 0.2500 0.1922; 0.6938 0.5000 0.3876; 0.5000 0.5000 0.0000"}}, "run_times": ["a search with the learned potential PET-MAD, 3 runs (20 to 24 atoms): 75 to 105 s each on 16 vCPUs (AMD EPYC).", "PBEsol relaxation in VASP, 5 runs (20 to 24 atoms): 204 to 1,332 s each on 16 vCPUs (AMD EPYC).", "PBEsol forces on displaced atoms in VASP, 4 runs (24 atoms): 644 to 1,053 s each on 16 vCPUs (AMD EPYC, Intel Xeon).", "r²SCAN+rVV10 relaxation in VASP, 3 runs (20 to 24 atoms): 973 to 2,132 s each on 16 vCPUs (AMD EPYC, Intel Xeon).", "PBEsol permittivity and Born charges by perturbation theory in VASP, 3 runs (24 atoms): 1,285 to 2,142 s each on 16 vCPUs (AMD EPYC, Intel Xeon).", "r²SCAN+rVV10 forces on displaced atoms in VASP, 6 runs (24 atoms): 745 to 2,254 s each on 16 vCPUs (AMD EPYC).", "r²SCAN+rVV10 relaxation under constant forces in VASP (24 atoms): 1,113 s on 16 vCPUs (AMD EPYC).", "r²SCAN+rVV10 levels on a fine mesh in VASP (24 atoms): 219 s on 16 vCPUs (Intel Xeon).", "PBEsol relaxation under constant forces in VASP (24 atoms): 385 s on 16 vCPUs (AMD EPYC).", "PBEsol levels on a fine mesh in VASP, 3 runs (24 atoms): 139 to 179 s each on 16 vCPUs (AMD EPYC, Intel Xeon).", "LDA relaxation in VASP, 4 runs (20 to 24 atoms): 185 to 1,963 s each on 16 vCPUs (AMD EPYC, Intel Xeon).", "LDA forces on displaced atoms in VASP, 3 runs (24 atoms): 289 to 796 s each on 16 vCPUs (AMD EPYC).", "LDA permittivity and Born charges by perturbation theory in VASP (24 atoms): 849 s on 16 vCPUs (Intel Xeon).", "LDA relaxation under constant forces in VASP (24 atoms): 317 s on 16 vCPUs (AMD EPYC).", "LDA levels on a fine mesh in VASP (24 atoms): 163 s on 16 vCPUs (AMD EPYC).", "HSE06 single point in VASP, 2 runs (24 atoms): 593 to 647 s each on 32 vCPUs (AMD EPYC).", "dielectric-dependent hybrid single point in VASP (24 atoms): 595 s on 32 vCPUs (Intel Xeon)."]}